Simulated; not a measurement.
{"formula": "BaMo2TeO9", "space_group": "P2_1", "property": "surface energy and band edges", "of": {"face": "(0 1 0)", "terminations": ["O, with half a plane of O at 1.03 Å and Mo at 1.18 Å beneath it as cut", "half a plane of O, with O at 0.27 Å and Mo at 1.18 Å beneath it as cut"]}, "method": {"name": "r²SCAN on a slab", "program": "dft"}, "notes": ["The cut isn't flat, but goes round some atoms.", "The cut breaks 10.1 Ba–O (2.78 to 3.12 Å), 4.1 Mo–O (2.16 to 2.27 Å) and 2.0 Te–O (2.29 Å) bonds per nm², for the two new faces together.", "The slab's two sides differ, so its energy and stress are their means, and any pair of numbers is in the order of the terminations.", "The slab is bare and stoichiometric. A learned potential (PET-OMat) chose its cut.", "The values leave out spin–orbit coupling.", "The remaining notes are on the crystal's structure and ground state.", "In a wide-gap oxide of Ti, V, Nb, Ta, Mo or W, the gap in r²SCAN is typically 0 to 15% below the measured edge of absorption, by our tests."], "caution": "Some of these results are doubtful; see the notes after them.", "values": {"mean_surface_energy_J_per_m2": null, "ionisation_energy_eV": null, "electron_affinity_eV": null}, "structure": {"cell": {"a": 5.566, "b": 7.488, "c": 8.852, "beta": 90.74}, "sites": [["Ba", "2a", 0.2221, 0, 0.4333], ["Mo", "2a", 0.2759, 0.5273, 0.2719], ["Mo", "2a", 0.2893, 0.7065, 0.8254], ["Te", "2a", 0.1168, 0.2682, 0.9227], ["O", "2a", 0.0029, 0.1492, 0.6947], ["O", "2a", 0.0393, 0.4864, 0.8312], ["O", "2a", 0.0484, 0.3492, 0.1289], ["O", "2a", 0.2103, 0.6868, 0.0578], ["O", "2a", 0.211, 0.7237, 0.6343], ["O", "2a", 0.2737, 0.3727, 0.4183], ["O", "2a", 0.4716, 0.9081, 0.8566], ["O", "2a", 0.4844, 0.0495, 0.171], ["O", "2a", 0.4823, 0.6845, 0.3363]], "relaxed_in": "r²SCAN", "starting_structure": "a measured one from the Crystallography Open Database", "slab": {"atoms": 78, "thickness_A": 22.5, "surface_cell": {"a": 5.57, "b": 8.85, "gamma": 89.3}}}, "ground_state": {"method": "r²SCAN", "program": "dft", "energy_above_hull_meV_per_atom": 4, "magnetic_order": "none"}, "notes_on_the_results": {"notes": ["As cut, the slab has an electric field inside, from a polar cut or from charge that passes between its sides, and it wasn't relaxed. Another termination of this face needn't have one. Such a field tilts a slab's levels, and makes its energy depend on its thickness. So its figures are unreliable, and none is given as a value."], "on_the_method": {"known_error": "None applies, since it gives no value."}}, "run_times": {"this_property": ["The learned potential PET-OMat, first guess at the structure, which DFT may not use (26 atoms): 10 s on 4 vCPUs (Intel Xeon).", "The learned potential PET-OMat, screening and relaxations of candidate slabs, 5 runs: from 2.6 min (at most 128 atoms, 1 face) to 18 min (at most 128 atoms, 14 faces) on 16 vCPUs, summing to 38 min.", "r²SCAN relaxation in a fixed cell, 9 runs (cell with vacuum): from 39 s (52 atoms, 6 k-points, 10 steps) to 2.0 min (130 atoms, 6 k-points, 10 steps) on 16 vCPUs (AMD EPYC), summing to 8.8 min.", "r²SCAN single point, 12 runs: from 21 s (52 atoms, 12 k-points, cell with vacuum) to 5.1 min (78 atoms, 70 k-points, cell with vacuum) on 16 vCPUs (AMD EPYC), summing to 12 min.", "r²SCAN single point, 7 runs: from 25 s (26 atoms, 36 k-points) to 50 s (52 atoms, 4 k-points, cell with vacuum) on 4 vCPUs (AMD EPYC), summing to 3.8 min.", "r²SCAN single point with band energies, 4 runs (cell with vacuum): from 78 s (78 atoms, 9 k-points, bands at 16 k-points) to 3.6 min (130 atoms, 6 k-points, bands at 14 k-points) on 16 vCPUs (AMD EPYC), summing to 8.1 min.", "r²SCAN single point with band energies, 2 runs (26 atoms, bands at 1 k-point): 17 s (16 k-points) and 19 s (24 k-points) on 4 vCPUs (AMD EPYC).", "HSE06 single point with band energies (26 atoms, 16 k-points, bands at 4 k-points): 42 s on 16 vCPUs (AMD EPYC).", "HSE06 single point, 3 runs (52 atoms, cell with vacuum): from 65 s (4 k-points) to 93 s (6 k-points) on 16 vCPUs (AMD EPYC), summing to 4.0 min.", "Together these used 19 vCPU-hours.", "These runs were for 6 cuts of its faces together."]}}